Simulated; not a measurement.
{"film": "amorphous In–Ga–Zn oxide (In:Ga:Zn = 1:2:1)", "defect": "an oxygen vacancy", "method": "Plane-wave PAW DFT in VASP 6.6.1, with the potentials In_d, Ga_d_GW, Zn, O and H, at 450 eV, in a periodic amorphous cell of about 72 metal atoms, made self-consistent at the one k-point (¼, ¼, ¼). Each run begins with a rough one in PBEsol, which in a charged cell gives a BRMIX warning, as it starts from neutral atoms. Every run is a single point at a structure that r²SCAN relaxed in our DFT code, in a cell that a learned potential had quenched. A defect's structure is a minimum from a search about one site. It needn't be the lowest there, nor its charge the stable one. The cell has one defect for about 100 O, and a uniform background cancels any charge. Its O are matched to the perfect film's by the least movement, which also names any vacant site, and a distance from the defect is from the nearest of that site and its H. r²SCAN and LAK are meta-GGAs, and HSE06 is a screened hybrid. A hyperfine coupling, as ESR or ENDOR sees it, is between the cell's one unpaired electron and a nucleus, with the atoms at rest, scalar relativity and no spin–orbit coupling. It has an isotropic (Fermi contact) part and a dipolar one, and its principal values include both. The core's polarisation is included for O, and left out for the metals. The nuclear g-factors are 5.586 for ¹H, −0.758 for ¹⁷O, 1.231 for ¹¹⁵In, 1.344 for ⁶⁹Ga and 0.350 for ⁶⁷Zn, from PySCF's table. An atom's spin is that within its own sphere, so the atoms' spins add up to less than one, and H's small sphere holds only about 37% of a neutral H atom's. The spread is the share of the atoms over which the spin lies, by the participation ratio of their spins' sizes. The pattern's standard deviation is that in field of all the ESR lines together, resolved splittings included, from the couplings of all the cell's In, Ga and H, taken as those isotopes, over all directions, at a g of 2 and in a much greater field. It isn't one line's width, and where one nucleus gives most of it, ESR may see separate lines. In, Ga and Zn count as bonded to O within 2.65, 2.35 and 2.5 Å, and to H within 2.45, 2.2 and 2.25, and H to O within 1.3.", "film's_making": "The film is modelled by 8 cubic, periodic and stoichiometric cells of 171 atoms, with no surface and no hydrogen of their own. A learned potential cooled each from a melt, at 10 K/ps from 1,900 to 700 K, at no pressure. r²SCAN relaxed the cells to zero pressure, though a cube keeps a shear stress of about 1 GPa, and aged them: it put a vacancy (neutral, and +2) or a proton at each O, or a hydride beside each metal atom, relaxed, undid that and relaxed again, and kept any form that was over 0.04 eV lower with no O–O or metal–metal bond. A wider search can still find lower ones. A sputtered or ALD film isn't made so, and its structure may differ.", "known_errors": "Such a form is almost never the stable one, and many sites have none. Of about 2,100, 99% lay over the mean of the two neighbouring charges in HSE06, and a neutral H atom by 1.7 to 3.2 eV. In eight small radicals in r²SCAN, each element's largest principal values were on average within 3% of those of PySCF with all electrons. In another, whose spin lies in a p orbital of O, r²SCAN's isotropic part there was 50% too large, and HSE06's 4%. At a Zn with spin in its d shell, the core's term that is left out can exceed the isotropic coupling. In six defects' cells in r²SCAN, four k-points moved the largest isotropic coupling by at most 3%, though in three the gap closed, so a larger cell, which wasn't tried, might not hold the electron so. LAK's and HSE06's values are at r²SCAN's structure, and would differ at their own. No second code has repeated a film.", "lab_check": "Against the largest principal values at ten nuclei, of interstitial Zn in ZnSe, H in CaF₂, muonium in MgO and the radicals ZnH, GaO and InO, HSE06's median miss was 5%, with eight within 30%, which passes our bars of 15% and three quarters. r²SCAN's was 5%, and LAK's 6%. But the only Ga and In among them, in GaO and InO, were 46 and 68% too small in HSE06, 30 and 44% in r²SCAN, and 10 and 12% in LAK. We found no measured coupling of a vacancy, or in a film.", "series": "Hyperfine couplings: oxygen vacancies in amorphous In–Ga–Zn oxide (In:Ga:Zn = 1:2:1)", "cell": {"name": "cell 6, site 161", "atoms_with_no_defect": "In18 Ga36 Zn18 O99", "side_Å": 13.02, "film's_density_g/cm³": 5.66}, "charge": "+1", "metals_about_the_vacant_site_in_the_perfect_film": "InGaZn", "atoms_within_4_Å_of_the_defect_or_described_below,_by_their_numbers_in_this_cell,_xyz_in_Å": "the vacant site: 0.00 0.00 0.00; Ga 32: -1.75 0.54 -0.59; Zn 59: -0.43 -0.79 1.82; O 96: -0.85 1.97 -1.60; O 79: -0.09 0.82 2.64; In 15: 2.86 -0.23 -0.39; O 80: 2.13 1.37 -1.49; O 72: 1.99 -1.89 -1.25; Ga 37: 0.65 1.39 -2.66; Ga 18: -0.52 2.45 1.98; O 92: 2.72 -0.16 1.70; O 142: 0.83 -2.20 2.22; O 102: -2.49 -0.04 -2.26; O 74: -3.41 0.36 0.29; O 94: 0.51 -0.29 -3.43; O 85: -2.15 -1.45 2.37; Ga 20: 0.96 -1.98 -2.78; O 161: -0.80 -2.43 -2.53; O 78: -2.03 2.84 0.90; O 143: 0.57 3.46 0.87; In 2: -4.28 2.28 0.26; Zn 61: -0.49 1.22 4.58", "about_this_form": ["A wider search in r²SCAN has since found a lower form at this site and charge."], "electrons": "one more than O²⁻, OH⁻, H⁻ and H₂ need", "energy_over_the_mean_of_the_two_neighbouring_charges'_forms_in_HSE06_in_dft,_which_is_positive_if_this_form_is_never_the_stable_one_eV": 0.6, "spin's_spread": {"r²SCAN": 0.032, "LAK": 0.034, "HSE06": 0.028}, "atom_with_the_most_spin_in_its_sphere": {"r²SCAN": "Ga 32", "LAK": "Ga 32", "HSE06": "Ga 32"}, "nuclei,_which_are_any_H_and_the_atoms_with_the_most_spin_or_contact_density": [{"nucleus": "⁶⁹Ga of atom 32", "neighbours": "O at 1.88, 1.91 and 1.96 Å; nearest metal Zn at 2.94 Å", "from_the_defect_Å": 1.93, "in_the_perfect_film": "O at 1.85, 1.92, 1.94, 2.05 and 2.14 Å; nearest metal Zn at 2.89 Å", "moved_from_there_Å": 0.32, "spin_in_s,_p_and_d": {"r²SCAN": "0.118 0.106 0.008", "LAK": "0.120 0.101 0.006", "HSE06": "0.125 0.109 0.010"}, "isotropic_coupling_MHz": {"r²SCAN": 2287, "LAK": 2359, "HSE06": 2384}, "principal_values_MHz": {"r²SCAN": [2217, 2220, 2423], "LAK": [2288, 2288, 2501], "HSE06": [2312, 2313, 2525]}}, {"nucleus": "¹⁷O of atom 74", "neighbours_(and_how_many_O_each_metal_has)": "Ga at 1.88 Å (3 O), In at 2.10 Å (6 O), In at 2.24 Å (6 O)", "from_the_defect_Å": 3.44, "in_the_perfect_film": "Zn at 2.12 Å (4 O), Ga at 2.14 Å (5 O), In at 2.14 Å (5 O), In at 2.22 Å (6 O)", "moved_from_there_Å": 0.18, "spin_in_s,_p_and_d": {"r²SCAN": "0.006 0.068 0.000", "LAK": "0.006 0.071 0.000", "HSE06": "0.007 0.067 0.000"}, "isotropic_coupling_MHz": {"r²SCAN": -52.5, "LAK": -55.0, "HSE06": -53.4}, "principal_values_MHz": {"r²SCAN": [-38.7, -39.1, -79.9], "LAK": [-41.5, -42.1, -81.4], "HSE06": [-39.5, -39.8, -80.8]}}, {"nucleus": "¹⁷O of atom 96", "neighbours_(and_how_many_O_each_metal_has)": "Ga at 1.93 Å (4 O), Ga at 1.96 Å (3 O), Zn at 2.20 Å (5 O), In at 2.29 Å (6 O)", "from_the_defect_Å": 2.67, "in_the_perfect_film": "Ga at 1.88 Å (4 O), Ga at 2.05 Å (5 O), Zn at 2.08 Å (5 O), In at 2.21 Å (6 O)", "moved_from_there_Å": 0.41, "spin_in_s,_p_and_d": {"r²SCAN": "0.006 0.063 0.000", "LAK": "0.006 0.068 0.000", "HSE06": "0.006 0.062 0.000"}, "isotropic_coupling_MHz": {"r²SCAN": -51.1, "LAK": -53.2, "HSE06": -51.1}, "principal_values_MHz": {"r²SCAN": [-38.4, -38.4, -76.3], "LAK": [-40.7, -40.9, -78.1], "HSE06": [-38.5, -38.6, -76.4]}}, {"nucleus": "⁶⁷Zn of atom 59", "neighbours": "O at 1.84, 1.92 and 1.93 Å; nearest metal Ga at 3.06 Å", "from_the_defect_Å": 2.03, "in_the_perfect_film": "O at 1.93, 1.94, 1.95 and 1.97 Å; nearest metal Ga at 3.10 Å", "moved_from_there_Å": 0.13, "spin_in_s,_p_and_d": {"r²SCAN": "0.010 0.024 0.015", "LAK": "0.007 0.023 0.017", "HSE06": "0.011 0.025 0.012"}, "isotropic_coupling_MHz": {"r²SCAN": 40.9, "LAK": 30.4, "HSE06": 44.2}, "principal_values_MHz": {"r²SCAN": [33.7, 36.4, 52.8], "LAK": [22.6, 25.3, 43.2], "HSE06": [37.4, 39.4, 55.7]}}, {"nucleus": "⁶⁷Zn of atom 61", "neighbours": "O at 1.99, 2.02, 2.07, 2.10 and 2.21 Å; nearest metal Ga at 2.88 Å", "from_the_defect_Å": 4.77, "in_the_perfect_film": "O at 1.90, 1.97, 2.01 and 2.04 Å; nearest metal In at 2.96 Å", "moved_from_there_Å": 0.16, "spin_in_s,_p_and_d": {"r²SCAN": "0.001 0.002 0.002", "LAK": "0.002 0.002 0.002", "HSE06": "0.001 0.002 0.001"}, "isotropic_coupling_MHz": {"r²SCAN": 6.5, "LAK": 6.3, "HSE06": 5.7}, "principal_values_MHz": {"r²SCAN": [5.7, 5.9, 7.8], "LAK": [5.5, 5.7, 7.7], "HSE06": [5.1, 5.2, 6.7]}}, {"nucleus": "¹¹⁵In of atom 2", "neighbours": "O at 2.06, 2.10, 2.12, 2.16, 2.40 and 2.64 Å; nearest metal Ga at 3.18 Å", "from_the_defect_Å": 4.85, "in_the_perfect_film": "O at 2.11, 2.14, 2.14, 2.14 and 2.34 Å; nearest metal Ga at 3.12 Å", "moved_from_there_Å": 0.14, "spin_in_s,_p_and_d": {"r²SCAN": "0.002 0.001 0.001", "LAK": "0.002 0.001 0.001", "HSE06": "0.002 0.001 0.001"}, "isotropic_coupling_MHz": {"r²SCAN": 73.5, "LAK": 61.4, "HSE06": 67.1}, "principal_values_MHz": {"r²SCAN": [71.2, 71.9, 77.4], "LAK": [59.0, 59.6, 65.4], "HSE06": [64.9, 65.4, 71.1]}}], "ESR_pattern's_standard_deviation_mT": {"whole": {"r²SCAN": 91.8, "LAK": 94.5, "HSE06": 95.6}, "without_the_nucleus_that_adds_most": {"r²SCAN": 7.9, "LAK": 6.6, "HSE06": 7.3}}, "run_times": ["r²SCAN single point with spin, and hyperfine couplings, in VASP (170 atoms): 3,039 s on 16 vCPUs (AMD EPYC).", "LAK single point with spin, and hyperfine couplings, in VASP (170 atoms): 2,074 s on 16 vCPUs (Intel Xeon).", "HSE06 single point with spin, and hyperfine couplings, in VASP (170 atoms): 3,783 s on 32 vCPUs (AMD EPYC)."]}